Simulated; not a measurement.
{"formula": "ZrSiSe", "space_group": "P4/nmm", "property": "dilute substitutional solute", "of": {"solute": "P"}, "method": {"name": "r²SCAN supercell, relaxed in a fixed cell and corrected for its strain", "program": "dft", "known_error": "In pure non-magnetic metals, plain r²SCAN missed 22 measured heats of solution by 0.13 eV on average and up to 0.5, 32 changes of volume by 0.6 Å³ and up to 3.8, with transition metals' the worst, and 18 bindings with a vacancy by 0.07 eV and up to 0.2, and all three heats at saturation were 0.3 to 0.7 eV too high; no compound was checked."}, "notes": ["One atom of P took the place of one of Si or Se or Zr in a supercell of 48 atoms that repeats every 10.2 Å, and the atoms were relaxed in the fixed cell. Each of three unlike sites was calculated."], "values": {"replaces": "Si", "heat_of_solution_from_its_element_eV": -0.8, "chemical_potential_of_the_replaced_atom_for_that_heat_from_its_element_eV": -0.46, "heat_of_solution_at_saturation_eV": 0.28, "change_of_volume_Å3_per_solute_atom": -0.6}, "structure": {"origin_choice": 2, "cell": {"a": 3.604, "c": 8.681}, "sites": [["Zr", "2c", 0.25, 0.25, 0.2485], ["Si", "2a", 0.75, 0.25, 0], ["Se", "2c", 0.25, 0.25, 0.6301]], "relaxed_in": "r²SCAN", "starting_structure": "a measured one from the Crystallography Open Database"}, "ground_state": {"method": "r²SCAN", "program": "dft", "energy_above_hull_meV_per_atom": 0, "magnetic_order": "none"}, "notes_on_the_results": {"notes": ["Its heat of solution on Si is −0.80 eV, counted from black P (space group Cmce; measured enthalpies usually start from red P or else from white P, which lies higher), so dissolving it gives off heat. That is for the growth of the host that favours the solute most, with a chemical potential, counted from the element at 0 K, of −0.46 eV for Si, in equilibrium with solid Zr₂Se₃ (structure by analogy) and solid ZrSi from the Materials Project. The heat would be −0.67 eV on Se and 2.01 eV on Zr, in the growth that favours each. So those differences needn't be site preferences. The P prefers the site of Si to that of Se by 0.13 eV where the host is grown poorest in Si or Se, and the site of Si to that of Se by 0.20 eV where it is poorest in Zr. At saturation the heat on Si is 0.28 eV, with chemical potentials, counted from the elements at 0 K, of −0.62 eV for P and 0.00 eV for Si, in equilibrium with elemental Si, solid ZrSe₂ from the Materials Project and solid ZrP from the Materials Project. The higher the heat at saturation, the less dissolves.", "With the P on Si, relaxing moves the nearest atoms: 4 Si by 0.03 Å outwards; 4 Zr by 0.03 Å inwards. The P stays on the site, and as nearest neighbours has 4 Si at 2.58 Å and 4 Zr at 2.78 Å. By the cell's stress and the host's bulk modulus, each atom of P would shrink the crystal by 0.6 Å³, or 3% of a mean atom's volume. This state has no moments, and no run started with one on the solute.", "On Se the P would change the volume by −3.3 Å³, and has 4 Zr at 2.65 Å. On Zr it would change the volume by +3.8 Å³, ends 0.80 Å off the site, and has 4 Si at 2.37 Å.", "No site between the atoms was calculated. Each cell was relaxed again after the P had been pushed 0.3 Å off its place, so that no symmetry could hold it. That gained no more than 0.02 eV. A lower form may still have been missed. Zero-point motion and the entropy of vibrations are left out."]}, "run_times": {"this_property": ["Choice of a supercell: 3 s on 16 vCPUs (AMD EPYC).", "r²SCAN single point, 3 runs (6 atoms, 1,600 k-points): 13 to 14 s each on 4 vCPUs (AMD EPYC), summing to 40 s.", "r²SCAN single point, 6 runs (48 atoms): from 21 s (16 k-points, spin-polarised) to 59 s (200 k-points) on 16 vCPUs (AMD EPYC), summing to 3.9 min.", "r²SCAN relaxation in a fixed cell, 9 runs (48 atoms, 16 k-points): from 17 s (4 steps) to 43 s (5 steps) on 16 vCPUs (AMD EPYC), summing to 4.1 min.", "Together these used 2.2 vCPU-hours.", "Its runs, timed or not, include those on the perfect crystal, but not any shared ones behind its elements' energies and its competing phases."]}}